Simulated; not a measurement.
{"formula": "SrLa2Mg9", "space_group": "R-3m", "property": "electric field gradients and quadrupole couplings", "method": {"name": "r²SCAN", "program": "dft", "known_error": "In our tests on 74 crystals, 83 quadrupole couplings of various elements lay typically 10% from the measured ones, and within 25% four times in five, though small ones can be far off."}, "notes": ["The gradients are for atoms at rest. Vzz is the tensor's principal value of largest size. A coupling is the size of eQVzz/h, for the isotope's tabulated quadrupole moment Q (Stone, IAEA, INDC(NDS)-0833, 2021). A site's number counts its element's sites in the structure's order."], "caution": "Some of these results are doubtful; see the notes after them.", "values": {"sites": {"Sr": {"Vzz_1e21_V_per_m2": null}, "La": {"Vzz_1e21_V_per_m2": -5.14, "asymmetry": 0.0, "Vzz_axis": "along c", "isotope": "139La", "quadrupole_coupling_size_MHz": 25.6, "highest_NQR_line_MHz": 5.49}, "Mg1": {"Vzz_1e21_V_per_m2": 0.73, "asymmetry": 0.0, "isotope": "25Mg", "quadrupole_coupling_size_MHz": 3.52, "highest_NQR_line_MHz": 1.06}, "Mg2": {"Vzz_1e21_V_per_m2": -0.82, "asymmetry": 0.0, "isotope": "25Mg", "quadrupole_coupling_size_MHz": 3.95, "highest_NQR_line_MHz": 1.19}, "Mg3": {"Vzz_1e21_V_per_m2": -0.4, "asymmetry": 0.29, "isotope": "25Mg", "quadrupole_coupling_size_MHz": 1.95, "highest_NQR_line_MHz": 0.575}}}, "structure": {"cell": {"a": 6.212, "c": 30.381}, "sites": [["Sr", "3a", 0, 0, 0], ["La", "6c", 0, 0, 0.1469], ["Mg", "3b", 0, 0, 0.5], ["Mg", "6c", 0, 0, 0.3342], ["Mg", "18h", 0.1655, 0.8345, 0.2498]], "relaxed_in": "r²SCAN", "starting_structure": "a calculated one from the Alexandria database"}, "ground_state": {"method": "r²SCAN", "program": "dft", "energy_above_hull_meV_per_atom": 35, "magnetic_order": "none"}, "notes_on_the_results": {"notes": ["In 10²¹ V/m², Vzz comes out as +0.39 (asymmetry 0.00) at Sr. That isn't given as a value, since it changes much with the k-points.", "At Mg1, Mg2 and Mg3, a coarser mesh of k-points may change the gradient by up to a quarter, or by 0.04 × 10²¹ V/m² where it is small."]}, "run_times": {"this_property": ["r²SCAN single point with electric field gradients (12 atoms, 500 k-points): 13 s on 16 vCPUs (AMD EPYC).", "r²SCAN single point with electric field gradients (12 atoms, 256 k-points): 21 s on 4 vCPUs (AMD EPYC).", "Together these used 4.9 vCPU-minutes."]}}